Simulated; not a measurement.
{"formula": "NiPd12Au6", "space_group": "R-3", "property": "orbital make-up of the electronic states", "method": {"name": "r²SCAN, with Löwdin's projections of the states", "program": "our DFT code", "known_error": "In our tests on 61 crystals, our DFT code and VASP agreed within 0.05 eV on a centre and 1 point on a share nine times in ten, but another choice of orbitals often changes a share by 10 to 60% of itself, and typically moves a centre by 0.1 eV, or by 0.3 for an early metal's d and 0.7 for a metal's p."}, "notes": ["Our DFT code projects the states on free atoms' orbitals, made orthogonal by Löwdin's method, and our own script averages over energy, so counts and shares are approximate.", "A shell's centre is the mean energy of the middle 80% of its filled states, over all its element's atoms, and its marks are the means around their 10% and 90% points. Its count includes its share of the bonds, so a formally empty shell has one too.", "Energies are from the Fermi level, and states are counted down to −12 eV. A shell may have gaps between its marks, so its centre is a mean and needn't be a level. Weight in a distant band can pull a mark far out, and the centre too.", "Densities of states are of both spins, and are converged to about 5%, except beside narrow peaks and in dips. Those at the Fermi level are averaged over about 0.1 eV, so beside a steep edge they take in its tail.", "The rest of the states lies in shells that aren't named, such as most elements' outer s, or in no orbital, as between the atoms. Most metals' empty p shells aren't projected on, so their neighbours' counts and shares take in part of that weight.", "These states are calculated without spin–orbit coupling, which would split Au 5d.", "The remaining notes are on the crystal's structure and ground state.", "r²SCAN can give a metal moments that are too large, or that the real one lacks, and can choose the wrong order."], "structure": {"cell": {"a": 12.248, "c": 6.839}, "sites": [["Ni", "3a", 0, 0, 0], ["Pd", "18f", 0.0173, 0.1365, 0.6735], ["Pd", "18f", 0.0745, 0.5624, 0.6645], ["Au", "18f", 0.0342, 0.2794, 0.3374]], "relaxed_in": "r²SCAN", "starting_structure": "a calculated one from the Alexandria database"}, "values": {"filled_shells": {"Ni 3d": {"electrons_per_atom": 8.5, "centre_eV": -2.62, "lower_mark_eV": -4.3, "upper_mark_eV": -0.9}, "Pd 4d": {"electrons_per_atom": 9.4, "centre_eV": -2.28, "lower_mark_eV": -4.7, "upper_mark_eV": -0.5}, "Au 5d": {"electrons_per_atom": 9.7, "centre_eV": -4.04, "lower_mark_eV": -5.7, "upper_mark_eV": -1.4}}, "states_at_the_fermi_level_per_eV_per_atom": 0.73, "mean_states_per_eV_per_atom_in_ranges_from_the_fermi_level": {"−1.5 to 0 eV": 1.7, "−0.3 to 0 eV": 1.15, "0 to 0.3 eV": 0.58, "0 to 1.5 eV": 0.37}, "shares_at_the_fermi_level_percent": {"Pd 4d": 78, "Au 5d": 8, "Ni 3d": 4, "the rest": 10}, "states_at_the_fermi_level_per_eV_per_atom_of_its_element": {"Ni 3d": 0.54, "Pd 4d": 0.91, "Au 5d": 0.18}}, "ground_state": {"method": "r²SCAN", "program": "our DFT code", "energy_above_hull_meV_per_atom": 20, "magnetic_order": "ferromagnetic"}, "notes_on_the_results": {"notes": ["Within 1.5 eV of the Fermi level the density of states, per eV and atom and averaged over about 0.1 eV, is highest (2.05) at −0.75 eV. Within 1.5 eV of the Fermi level it is lowest (0.23) at +1.45 eV."]}, "run_times": {"this_property": ["Our DFT code, r²SCAN single point with density of states, 2 runs (19 atoms, 12×12×12 k-mesh for the density of states, spin-polarised): 9.5 min (6×6×6 k-mesh) and 14 min (10×10×10 k-mesh) on 16 vCPUs (Intel Xeon)."]}}